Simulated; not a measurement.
{"formula": "Fr2NaCoF6", "space_group": "C2/m", "property": "relaxed structure and formation energy", "method": {"name": "r²SCAN+U (U = 2.3 eV on Co)", "program": "dft", "known_error": "On oxides and halides with a U in our tests, it missed measured formation enthalpies by 0.03 eV per atom and volumes by 1% on average."}, "notes": ["DFT took every step of the relaxation. No distortion of lower symmetry was looked for, except any that an order of spins or orbitals brings, so the crystal may be unstable against one.", "The values with spin–orbit coupling rest on a further run, with no atom moved and the spins started along c. All the others leave it out.", "The hull is built from a list of measured and predicted phases of these elements, in the same method. Most of those were relaxed by a learned potential and then loosely by DFT, which in a few left the potential's cell as it was.", "The energies of the metals with a U, and of O₂, F₂ and Cl₂, each have a shift that is fitted to measured formation enthalpies.", "In our tests on fluorides of Cr and Co, the method favoured the metal's higher valence by about 0.2 eV per metal atom, which bears on the energy above the hull.", "A label such as Fr1 counts that element's sites, in the structure's order.", "The formation energy is relative to bcc Fr (a calculated form, as the solid has never been made), bcc Na, Co's fitted energy and F₂'s fitted energy.", "Our list of phases has no other structure of this formula, so none was compared.", "Nearly all the compounds of Fr from which the hull is built are copies of like elements' compounds, so a missing competing phase is likelier than usual.", "Francium has no stable isotope, so this crystal is radioactive.", "Its gap is called direct or indirect in the zone of the magnetic cell, which is twice as large as the crystal's primitive cell and folds its bands.", "In our tests on five chlorides and bromides, the gap in r²SCAN with a U was up to 1.5 eV too narrow. We have tested no fluoride, whose gap may be several eV too narrow.", "r²SCAN+U can choose the wrong magnetic order, or give one to a crystal that really has none.", "With a U, an order of the d orbitals can distort a crystal far more than it really does."], "caution": "Some of these results are doubtful; see the notes after them.", "values": {"formation_energy_eV_per_atom": -2.722, "energy_above_hull_meV_per_atom": 0, "band_gap_eV": 2.39, "gap_is_direct": true, "least_direct_gap_eV": 2.39, "density_g_per_cm3": 6.02, "volume_Å3_per_atom": 17.71, "magnetic_order": "antiferromagnetic", "kind_of_order_is_decided_in_this_method": false, "net_moment_μB_per_formula_unit": 0.0, "formation_energy_with_spin_orbit_eV_per_atom": -2.722, "band_gap_with_spin_orbit_eV": 2.32, "dimensions_of_bonding": 3, "is_polar": false, "nearest_neighbours_Å": {"Co–F": 1.91, "Na–F": 2.3, "Fr–F": 3.16}, "neighbours": {"Fr1": "12 F at 3.16 to 3.24 Å [FrF₁₂ anticuboctahedron]", "Fr2": "12 F at 3.17 to 3.34 Å [FrF₁₂ cuboctahedron]", "Na": "6 F at 2.30 to 2.36 Å [NaF₆ octahedron, angles 69 to 101°]", "Co1 and Co2": "6 F at 1.91 to 1.97 Å [CoF₆ octahedron, angles 87 to 93°]", "F1, F2, F3 and F4": "1 Co at 1.91 to 1.97 Å, 1 Na at 2.30 to 2.36 Å and 4 Fr at 3.16 to 3.34 Å"}, "shortest_distances_of_other_pairs_Å": {"Na–Co": 2.94, "Fr–Na": 3.67, "Fr–Co": 3.83}, "lowest_mixture_of_other_formulas": [{"formula": "Fr2CoF5", "space_group": "P4/mmm", "share_of_atoms": 0.8, "formation_energy_eV_per_atom": -2.627, "structure_is_by_analogy": true}, {"formula": "NaF", "space_group": "Fm-3m", "share_of_atoms": 0.2, "formation_energy_eV_per_atom": -2.962, "structure_is_from": "the Materials Project"}], "energy_above_that_mixture_meV_per_atom": -28}, "structure": {"cell": {"a": 11.005, "b": 6.348, "c": 10.786, "beta": 109.92}, "sites": [["Fr", "4i", 0.1302, 0, 0.383], ["Fr", "4i", 0.2811, 0, 0.8478], ["Na", "4i", 0.405, 0, 0.2102], ["Co", "2a", 0, 0, 0], ["Co", "2d", 0, 0.5, 0.5], ["F", "4i", 0.1845, 0, 0.1082], ["F", "4i", 0.3981, 0, 0.6168], ["F", "8j", 0.0361, 0.2199, 0.8944], ["F", "8j", 0.1052, 0.2888, 0.6133]], "relaxed_in": "r²SCAN+U (U = 2.3 eV on Co)", "before_relaxation": {"source": "a guess, made by putting other elements into another crystal's structure, with its cell estimated from like compounds, by learned potentials and a fit to DFT's volumes", "space_group": "R-3m", "cell": {"a": 6.252, "c": 30.318}, "sites": [["Fr", "6c", 0, 0, 0.1276], ["Fr", "6c", 0, 0, 0.2821], ["Na", "6c", 0, 0, 0.4032], ["Co", "3a", 0, 0, 0], ["Co", "3b", 0, 0, 0.5], ["F", "18h", 0.1395, 0.8605, 0.4628], ["F", "18h", 0.1442, 0.8558, 0.0354]]}}, "notes_on_the_results": {"notes": ["The lowest orders that were compared lie within 1 meV per magnetic atom of each other, so in this method the crystal would order only below about 10 K, if at all, unless other pairs of spins couple more strongly.", "The crystal's structure is within 0.1 Å of space group R-3m.", "The crystal's relaxation began in space group R-3m with 20 atoms in the primitive cell, and didn't keep that symmetry.", "Through its 6 F, Na shares a face with 1 Co, and corners with 3 Co. Through its 6 F, Co1 shares corners with 6 Na. Through its 6 F, Co2 shares faces with 2 Na. That count leaves out Fr.", "The magnetic order is undecided, since the lowest states are too close to rank with confidence.", "The gap depends on the order: in r²SCAN+U and on the same k-points, another state, with a net moment of 4.0 μB per formula unit, has a gap that is 0.07 eV narrower.", "Occupations of the d shells' natural orbitals, out of 1 for each spin, with U = 2.3 eV on Co: Co1, majority 1.00 × 3, 0.99 × 2 and minority 1.00, 0.27, 0.24, 0.11, 0.10; Co2, majority 1.00 × 3, 0.99 × 2 and minority 1.00, 0.29, 0.25, 0.11, 0.10.", "The electrons with a U may settle in several states, and this is the lowest that a search found in this cell. The orbitals with a U have less symmetry than the starting structure, and the atoms were free to follow."]}, "run_times": {"relaxation_and_ground_state": ["r²SCAN+U single point, 12 runs (20 atoms): from 15 s (25 k-points, light settings) to 3.2 min (32 k-points, spin-polarised) on 4 vCPUs (Intel Xeon), summing to 17 min.", "r²SCAN+U single point, 7 runs (40 atoms): from 11 s (12 k-points, spin-polarised, light settings) to 1.8 min (54 k-points, spin-polarised) on 16 vCPUs, summing to 5.9 min.", "r²SCAN+U search for the lowest filling of the orbitals, 2 runs (20 atoms, 16 k-points, spin-polarised, light settings): 8.2 to 27 min each on 4 vCPUs (Intel Xeon).", "r²SCAN+U search for the lowest filling of the orbitals (40 atoms, 9 k-points, spin-polarised, light settings): 15 s on 16 vCPUs (AMD EPYC).", "r²SCAN+U relaxation (20 atoms, 32 k-points, 7 steps): 1.7 min on 4 vCPUs (Intel Xeon).", "r²SCAN+U relaxation, 5 runs: from 39 s (20 atoms, 30 k-points, 10 steps) to 4.2 min (40 atoms, 12 k-points, spin-polarised, 6 steps) on 16 vCPUs, summing to 14 min.", "r²SCAN+U single point with band energies, 3 runs (40 atoms, spin-polarised): from 30 s (12 k-points, bands at 13 k-points) to 4.3 min (54 k-points, bands at 43 k-points) on 16 vCPUs, summing to 6.6 min.", "r²SCAN+U+SOC single point with band energies (40 atoms, 12 k-points, bands at 13 k-points): 12 min on 32 vCPUs (Intel Xeon).", "Together these used 17 vCPU-hours."]}}